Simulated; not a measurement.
{"formula": "CdInPSe", "space_group": "R3m", "property": "Raman spectrum", "method": {"name": "harmonic modes at Γ, from force constants by displacements in r²SCAN+rVV10, and Born charges and Raman tensors by perturbation theory in r²SCAN, with Placzek's formula for a powder's areas at 532 nm and 300 K, off resonance", "program": "The DFT code, with our own scripts for the modes, their symmetries and their areas", "known_error": "In our tests on 40 insulators, half of 110 measured Raman lines were met within 1.4%, and nine in ten within 7%; the line of largest area was the one that is measured strongest in 8 of 10 crystals (whose spectra we took from memory), and no efficiency was set against a measured one."}, "notes": ["Strongest means of largest area. Widths aren't calculated, and a narrow line may stand taller.", "Only a few kinds of bond are examined in naming a mode's motion, so it may also stretch others."], "caution": "Some of these results are doubtful; see the notes after them.", "structure": {"cell": {"a": 4.211, "c": 20.953}, "sites": [["Cd", "3a", 0, 0, 0], ["In", "3a", 0, 0, 0.4903], ["P", "3a", 0, 0, 0.1207], ["Se", "3a", 0, 0, 0.6165]], "relaxed_in": "r²SCAN+rVV10", "starting_structure": "a calculated one, made by putting other elements into a structure from the Materials Project or the Crystallography Open Database and relaxing it with the learned potential PET-OMat"}, "values": {"lines_allowed_by_symmetry": 6, "strongest_line_cm-1": 307, "strongest_line_percent_of_area": 54, "strongest_line_efficiency_1e-9_per_cm_per_sr": 660, "total_efficiency_1e-9_per_cm_per_sr": 1200, "lines": [{"frequency_cm-1": 41, "symmetry": "E", "area_percent_of_strongest": null, "kinetic_energy_and_motion": "In 46%, Cd 30%"}, {"frequency_cm-1": 145, "symmetry": "A1", "area_percent_of_strongest": 13, "kinetic_energy_and_motion": "Cd 58%, In 31%"}, {"frequency_cm-1": 166, "symmetry": "E", "area_percent_of_strongest": 31, "kinetic_energy_and_motion": "Se 63%, Cd 37%"}, {"frequency_cm-1": 192, "symmetry": "A1", "area_percent_of_strongest": 7, "kinetic_energy_and_motion": "Se 65%, In 34%"}, {"frequency_cm-1": 298, "symmetry": "A1", "area_percent_of_strongest": 36, "kinetic_energy_and_motion": "P 90%; stretches Cd–P"}, {"frequency_cm-1": 307, "symmetry": "E", "area_percent_of_strongest": 100, "kinetic_energy_and_motion": "P 80%, In 20%; stretches In–P"}], "optical_modes_by_where_symmetry_allows_them": {"Raman and infrared": "3A1 + 3E"}, "mean_electronic_permittivity": 8.17}, "ground_state": {"method": "r²SCAN+rVV10", "program": "dft", "energy_above_hull_meV_per_atom": 18, "magnetic_order": "none"}, "notes_on_the_results": {"notes": ["Its lines under 50 cm⁻¹ aren't counted among the strongest, in the shares or in the efficiencies. They lie close to the laser's own line, and their areas go nearly as the inverse square of an unsure frequency. As calculated, and in percent of the strongest line above 50 cm⁻¹, the area is 3 at 41 cm⁻¹.", "With a least direct gap of only 0.96 eV in r²SCAN+rVV10, the Raman strengths are rough, and in our test a gap of 1.2 eV gave ZnO the wrong strongest line. They grow fast as a gap narrows, so any error in the gap shows in them, and a laser of 2.33 eV that is near the real gap, or above it, gives other strengths, by resonance.", "Polar modes are given at their transverse frequencies, with only the Raman area that is scattered within about 15 cm⁻¹ of those. Their longitudinal and oblique waves scatter at other frequencies, up to 333 cm⁻¹, and are left out of the lines, the total and the shares.", "A separate calculation of its harmonic spectrum, by frozen waves, found no imaginary mode at its own wavevectors.", "The remaining notes are on the crystal's structure and ground state.", "At its size, the gap in r²SCAN+rVV10 is typically 20 to 40% too narrow, by our tests, and can be under half the real one."]}, "run_times": {"this_property": ["r²SCAN+rVV10 finite-difference Γ-point phonons with their ground state (4 atoms, 242 k-points): 19 s on 16 vCPUs (AMD EPYC).", "r²SCAN DFPT permittivity and Born charges with their ground state (4 atoms, 242 k-points, 1,323-point k-mesh for the density and further k-points of its own for the field's response): 1.7 min on 4 vCPUs (AMD EPYC).", "r²SCAN DFPT Raman tensors and χ⁽²⁾ with their ground state (4 atoms, 6×6×6 k-mesh, 10×10×10 k-mesh for the density and further k-points of its own for the field's response): 2.1 min on 16 vCPUs (AMD EPYC).", "Together these used 45 vCPU-minutes."]}}